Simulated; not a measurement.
{"material": "amorphous Zr₀.₆Be₀.₄O₁.₆ on 4H-SiC", "family": "amorphous insulators on GaN and silicon carbide", "design": {"channel": "4H-SiC", "host": "Zr", "guest": "Be", "share": 0.4, "nitrogen": 0}, "what": "one periodic stack of amorphous Zr₀.₆Be₀.₄O₁.₆ and 4H-SiC(0001), with two interfaces", "formula": "Be16Zr24C120H24O76Si120", "method": "Quenched from the melt with the learned potential PET-MAD, and partly relaxed in r²SCAN with the channel's inner planes held. The barriers use this stack's line-up, HSE06 edges for the channel, and dielectric-dependent PBE0 edges for the vibrating glass. The channel is two mirrored halves, whose backs are capped with hydrogen and face each other across a gap.", "check_against_measurements": {"summary": "Barriers for holes were compared with 18 photoemission values from three groups, mostly of simple oxides on GaN. A change of insulator within one group's values was 0.63 eV off, against 1.03 eV for predicting no change, but among the metal oxides alone it was hardly better than predicting no change. Barriers for electrons failed the same check (1.6 eV off, no better than no change), and oxynitrides, the interface's own dipole and the other properties are unchecked.", "properties": {"barrier for holes": {"bar": "missed, with an error in a change of 0.63 eV, where 0.5 was allowed and predicting no change gives 1.03", "least_change_taken_as_resolved": "0.65 eV"}}, "failed": {"barrier for electrons": "an error in a change of 1.63 eV, against a bar of 0.50 and 1.60 for predicting no change"}}, "known_limit": "Against 12 measured cases on GaN and SiC, ten of this method's conduction edges were within about 0.8 eV, as often high as low. MgO's was about 3 eV too low, and that of an oxide of Al and Ti 1.5 eV too high. So a change in the barrier for electrons between insulators was no better than predicting none.", "caveats": ["By our own rule, a cell is partly crystallised if its cations' strongest Bragg peak is over half a perfect crystal's. Glassy ones have 0.15 to 0.4 of it, and some lie between.", "The hybrid's gaps of these glasses can miss those of real films by about 2 eV either way. Silica's is 9.9 eV against a measured 8.9 (Afanas'ev and Stesmans, 2000), and MgO's barriers on GaN are 2.3 eV for holes and 0.1 for electrons, against a measured 1.2 and 2.8 (Supardan and colleagues, 2019)."], "quench_ps": 13.8, "partly_crystallised": false, "strongest_bragg_peak_of_the_cations": 0.213, "barriers_ev": {"electrons": 0.53, "holes": 2.347}, "r2scan_gap_at_one_k_point_ev": 2.62, "largest_force_left_ev_angstrom": 0.118, "structure_from_learned_potential": {"lattice_angstrom": [[9.228, 5.328, 0.0], [-9.228, 5.328, 0.0], [0.0, 0.0, 43.502]], "sites_fractional": [["Si", 0.0037, 0.4978, 0.6315], ["Si", 0.1748, 0.8397, 0.6312], ["Si", 0.0046, 0.0031, 0.6305], ["Si", 0.1711, 0.3326, 0.6297], ["Si", 0.3429, 0.6659, 0.63], ["Si", 0.3426, 0.1694, 0.6303], ["Si", 0.5034, 0.4975, 0.6285], ["Si", 0.6692, 0.8318, 0.6309], ["Si", 0.5034, 0.0014, 0.6278], ["Si", 0.6735, 0.34, 0.6314], ["Si", 0.8448, 0.6681, 0.6313], ["Si", 0.8383, 0.1662, 0.6291], ["C", 0.1726, 0.6683, 0.618], ["C", 0.337, 0.0019, 0.6147], ["C", 0.1733, 0.1677, 0.6162], ["C", 0.3368, 0.4987, 0.6146], ["C", 0.5044, 0.8337, 0.6151], ["C", 0.5061, 0.3332, 0.6151], ["C", 0.6737, 0.6668, 0.6169], ["C", 0.8358, 0.9978, 0.6155], ["C", 0.6717, 0.1709, 0.6159], ["C", 0.8396, 0.5012, 0.6156], ["C", 0.0061, 0.8362, 0.6164], ["C", 0.0051, 0.3337, 0.6156], ["Si", 0.1675, 0.667, 0.5731], ["Si", 0.3333, 0.0002, 0.5718], ["Si", 0.1679, 0.1669, 0.5724], ["Si", 0.3335, 0.4996, 0.5718], ["Si", 0.5006, 0.833, 0.5719], ["Si", 0.501, 0.3329, 0.572], ["Si", 0.6684, 0.6669, 0.5727], ["Si", 0.8335, 0.9992, 0.5722], ["Si", 0.6676, 0.1681, 0.5723], ["Si", 0.834, 0.5, 0.5724], ["Si", 0.0008, 0.8336, 0.5726], ["Si", 0.0007, 0.3337, 0.5722], ["C", 0.1667, 0.5, 0.5577], ["C", 0.3333, 0.8333, 0.5577], ["C", 0.1667, 1.0, 0.5577], ["C", 0.3333, 0.3333, 0.5577], ["C", 0.5, 0.6667, 0.5577], ["C", 0.5, 0.1667, 0.5577], ["C", 0.6667, 0.5, 0.5577], ["C", 0.8333, 0.8333, 0.5577], ["C", 0.6667, 1.0, 0.5577], ["C", 0.8333, 0.3333, 0.5577], ["C", 0.0, 0.6667, 0.5577], ["C", 0.0, 0.1667, 0.5577], ["Si", 0.1667, 0.5, 0.5142], ["Si", 0.3333, 0.8333, 0.5142], ["Si", 0.1667, 1.0, 0.5142], ["Si", 0.3333, 0.3333, 0.5142], ["Si", 0.5, 0.6667, 0.5142], ["Si", 0.5, 0.1667, 0.5142], ["Si", 0.6667, 0.5, 0.5142], ["Si", 0.8333, 0.8333, 0.5142], ["Si", 0.6667, 1.0, 0.5142], ["Si", 0.8333, 0.3333, 0.5142], ["Si", 0.0, 0.6667, 0.5142], ["Si", 0.0, 0.1667, 0.5142], ["C", 0.1667, 0.6667, 0.4997], ["C", 0.3333, 0.0, 0.4997], ["C", 0.1667, 0.1667, 0.4997], ["C", 0.3333, 0.5, 0.4997], ["C", 0.5, 0.8333, 0.4997], ["C", 0.5, 0.3333, 0.4997], ["C", 0.6667, 0.6667, 0.4997], ["C", 0.8333, 0.0, 0.4997], ["C", 0.6667, 0.1667, 0.4997], ["C", 0.8333, 0.5, 0.4997], ["C", 0.0, 0.8333, 0.4997], ["C", 0.0, 0.3333, 0.4997], ["Si", 0.1667, 0.6667, 0.4563], ["Si", 0.3333, 0.0, 0.4563], ["Si", 0.1667, 0.1667, 0.4563], ["Si", 0.3333, 0.5, 0.4563], ["Si", 0.5, 0.8333, 0.4563], ["Si", 0.5, 0.3333, 0.4563], ["Si", 0.6667, 0.6667, 0.4563], ["Si", 0.8333, 0.0, 0.4563], ["Si", 0.6667, 0.1667, 0.4563], ["Si", 0.8333, 0.5, 0.4563], ["Si", 0.0, 0.8333, 0.4563], ["Si", 0.0, 0.3333, 0.4563], ["C", 1.0, 0.5, 0.442], ["C", 0.1667, 0.8333, 0.442], ["C", 0.0, 0.0, 0.442], ["C", 0.1667, 0.3333, 0.442], ["C", 0.3333, 0.6667, 0.442], ["C", 0.3333, 0.1667, 0.442], ["C", 0.5, 0.5, 0.442], ["C", 0.6667, 0.8333, 0.442], ["C", 0.5, 1.0, 0.442], ["C", 0.6667, 0.3333, 0.442], ["C", 0.8333, 0.6667, 0.442], ["C", 0.8333, 0.1667, 0.442], ["Si", 1.0, 0.5, 0.3984], ["Si", 0.1667, 0.8333, 0.3984], ["Si", 0.0, 0.0, 0.3984], ["Si", 0.1667, 0.3333, 0.3984], ["Si", 0.3333, 0.6667, 0.3984], ["Si", 0.3333, 0.1667, 0.3984], ["Si", 0.5, 0.5, 0.3984], ["Si", 0.6667, 0.8333, 0.3984], ["Si", 0.5, 1.0, 0.3984], ["Si", 0.6667, 0.3333, 0.3984], ["Si", 0.8333, 0.6667, 0.3984], ["Si", 0.8333, 0.1667, 0.3984], ["C", 0.1667, 0.6667, 0.3839], ["C", 0.3333, 0.0, 0.3839], ["C", 0.1667, 0.1667, 0.3839], ["C", 0.3333, 0.5, 0.3839], ["C", 0.5, 0.8333, 0.3839], ["C", 0.5, 0.3333, 0.3839], ["C", 0.6667, 0.6667, 0.3839], ["C", 0.8333, 0.0, 0.3839], ["C", 0.6667, 0.1667, 0.3839], ["C", 0.8333, 0.5, 0.3839], ["C", 0.0, 0.8333, 0.3839], ["C", 0.0, 0.3333, 0.3839], ["H", 0.1667, 0.6667, 0.3593], ["H", 0.3333, 0.0, 0.3593], ["H", 0.1667, 0.1667, 0.3593], ["H", 0.3333, 0.5, 0.3593], ["H", 0.5, 0.8333, 0.3593], ["H", 0.5, 0.3333, 0.3593], ["H", 0.6667, 0.6667, 0.3593], ["H", 0.8333, 0.0, 0.3593], ["H", 0.6667, 0.1667, 0.3593], ["H", 0.8333, 0.5, 0.3593], ["H", 0.0, 0.8333, 0.3593], ["H", 0.0, 0.3333, 0.3593], ["Si", 0.9977, 0.5024, 0.0019], ["Si", 0.161, 0.8312, 0.0001], ["Si", 0.9949, 0.0023, 0.9991], ["Si", 0.1612, 0.3372, 0.9993], ["Si", 0.3338, 0.6717, 0.9996], ["Si", 0.3193, 0.1647, 0.9964], ["Si", 0.499, 0.5021, 0.0001], ["Si", 0.6658, 0.8386, 0.9995], ["Si", 0.4989, 0.0046, 0.0002], ["Si", 0.6606, 0.3349, 0.0016], ["Si", 0.8294, 0.6643, 0.0002], ["Si", 0.8317, 0.1767, 0.9992], ["C", 0.166, 0.6683, 0.015], ["C", 0.3286, 0.0015, 0.0127], ["C", 0.1599, 0.1688, 0.0137], ["C", 0.3319, 0.5024, 0.0132], ["C", 0.4997, 0.8374, 0.0144], ["C", 0.4911, 0.3312, 0.0138], ["C", 0.6656, 0.6699, 0.014], ["C", 0.831, 0.0061, 0.0135], ["C", 0.6641, 0.1699, 0.0148], ["C", 0.8297, 0.5005, 0.0157], ["C", 0.9952, 0.8342, 0.0139], ["C", 0.9977, 0.3367, 0.0154], ["Si", 0.167, 0.6671, 0.0581], ["Si", 0.3324, 0.0006, 0.057], ["Si", 0.1656, 0.1671, 0.0573], ["Si", 0.3331, 0.5002, 0.0573], ["Si", 0.5, 0.834, 0.0578], ["Si", 0.4975, 0.3322, 0.0574], ["Si", 0.6668, 0.6674, 0.0577], ["Si", 0.8332, 0.0014, 0.0574], ["Si", 0.6665, 0.1671, 0.058], ["Si", 0.8328, 0.5001, 0.0585], ["Si", 0.999, 0.8336, 0.0576], ["Si", 0.9996, 0.3334, 0.0582], ["C", 0.1667, 0.5, 0.0722], ["C", 0.3333, 0.8333, 0.0722], ["C", 0.1667, 1.0, 0.0722], ["C", 0.3333, 0.3333, 0.0722], ["C", 0.5, 0.6667, 0.0722], ["C", 0.5, 0.1667, 0.0722], ["C", 0.6667, 0.5, 0.0722], ["C", 0.8333, 0.8333, 0.0722], ["C", 0.6667, 1.0, 0.0722], ["C", 0.8333, 0.3333, 0.0722], ["C", 0.0, 0.6667, 0.0722], ["C", 0.0, 0.1667, 0.0722], ["Si", 0.1667, 0.5, 0.1158], ["Si", 0.3333, 0.8333, 0.1158], ["Si", 0.1667, 1.0, 0.1158], ["Si", 0.3333, 0.3333, 0.1158], ["Si", 0.5, 0.6667, 0.1158], ["Si", 0.5, 0.1667, 0.1158], ["Si", 0.6667, 0.5, 0.1158], ["Si", 0.8333, 0.8333, 0.1158], ["Si", 0.6667, 1.0, 0.1158], ["Si", 0.8333, 0.3333, 0.1158], ["Si", 0.0, 0.6667, 0.1158], ["Si", 0.0, 0.1667, 0.1158], ["C", 0.1667, 0.6667, 0.1303], ["C", 0.3333, 0.0, 0.1303], ["C", 0.1667, 0.1667, 0.1303], ["C", 0.3333, 0.5, 0.1303], ["C", 0.5, 0.8333, 0.1303], ["C", 0.5, 0.3333, 0.1303], ["C", 0.6667, 0.6667, 0.1303], ["C", 0.8333, 0.0, 0.1303], ["C", 0.6667, 0.1667, 0.1303], ["C", 0.8333, 0.5, 0.1303], ["C", 0.0, 0.8333, 0.1303], ["C", 0.0, 0.3333, 0.1303], ["Si", 0.1667, 0.6667, 0.1736], ["Si", 0.3333, 0.0, 0.1736], ["Si", 0.1667, 0.1667, 0.1736], ["Si", 0.3333, 0.5, 0.1736], ["Si", 0.5, 0.8333, 0.1736], ["Si", 0.5, 0.3333, 0.1736], ["Si", 0.6667, 0.6667, 0.1736], ["Si", 0.8333, 0.0, 0.1736], ["Si", 0.6667, 0.1667, 0.1736], ["Si", 0.8333, 0.5, 0.1736], ["Si", 0.0, 0.8333, 0.1736], ["Si", 0.0, 0.3333, 0.1736], ["C", 1.0, 0.5, 0.188], ["C", 0.1667, 0.8333, 0.188], ["C", 0.0, 0.0, 0.188], ["C", 0.1667, 0.3333, 0.188], ["C", 0.3333, 0.6667, 0.188], ["C", 0.3333, 0.1667, 0.188], ["C", 0.5, 0.5, 0.188], ["C", 0.6667, 0.8333, 0.188], ["C", 0.5, 1.0, 0.188], ["C", 0.6667, 0.3333, 0.188], ["C", 0.8333, 0.6667, 0.188], ["C", 0.8333, 0.1667, 0.188], ["Si", 1.0, 0.5, 0.2315], ["Si", 0.1667, 0.8333, 0.2315], ["Si", 0.0, 0.0, 0.2315], ["Si", 0.1667, 0.3333, 0.2315], ["Si", 0.3333, 0.6667, 0.2315], ["Si", 0.3333, 0.1667, 0.2315], ["Si", 0.5, 0.5, 0.2315], ["Si", 0.6667, 0.8333, 0.2315], ["Si", 0.5, 1.0, 0.2315], ["Si", 0.6667, 0.3333, 0.2315], ["Si", 0.8333, 0.6667, 0.2315], ["Si", 0.8333, 0.1667, 0.2315], ["C", 0.1667, 0.6667, 0.246], ["C", 0.3333, 0.0, 0.246], ["C", 0.1667, 0.1667, 0.246], ["C", 0.3333, 0.5, 0.246], ["C", 0.5, 0.8333, 0.246], ["C", 0.5, 0.3333, 0.246], ["C", 0.6667, 0.6667, 0.246], ["C", 0.8333, 0.0, 0.246], ["C", 0.6667, 0.1667, 0.246], ["C", 0.8333, 0.5, 0.246], ["C", 0.0, 0.8333, 0.246], ["C", 0.0, 0.3333, 0.246], ["H", 0.1667, 0.6667, 0.2706], ["H", 0.3333, 0.0, 0.2706], ["H", 0.1667, 0.1667, 0.2706], ["H", 0.3333, 0.5, 0.2706], ["H", 0.5, 0.8333, 0.2706], ["H", 0.5, 0.3333, 0.2706], ["H", 0.6667, 0.6667, 0.2706], ["H", 0.8333, 0.0, 0.2706], ["H", 0.6667, 0.1667, 0.2706], ["H", 0.8333, 0.5, 0.2706], ["H", 0.0, 0.8333, 0.2706], ["H", 0.0, 0.3333, 0.2706], ["Be", 0.3591, 0.018, 0.6813], ["Zr", 0.2324, 0.2869, 0.8285], ["Zr", 0.5327, 0.9981, 0.8094], ["O", 0.5161, 0.8233, 0.7156], ["Be", 0.1419, 0.0847, 0.9369], ["O", 0.1899, 0.5283, 0.771], ["Zr", 0.3819, 0.8699, 0.7396], ["Zr", 0.9854, 0.2025, 0.8794], ["Be", 0.4844, 0.7026, 0.807], ["O", 0.7703, 0.7057, 0.7873], ["O", 0.9818, 0.9938, 0.9609], ["O", 0.0307, 0.1249, 0.8357], ["O", 0.1738, 0.3378, 0.6679], ["O", 0.3033, 0.2941, 0.7201], ["O", 0.7808, 0.1358, 0.8076], ["O", 0.3342, 0.184, 0.8443], ["Zr", 0.6712, 0.0318, 0.6944], ["O", 0.8223, 0.8764, 0.9104], ["O", 0.1638, 0.7241, 0.7277], ["O", 0.5158, 0.0174, 0.9625], ["O", 0.6143, 0.3688, 0.8638], ["O", 0.6489, 0.8251, 0.6683], ["O", 0.3644, 0.168, 0.6685], ["O", 0.5017, 0.6678, 0.7734], ["Zr", 0.8208, 0.9596, 0.8234], ["O", 0.0197, 0.2652, 0.7345], ["Zr", 0.0065, 0.5175, 0.8845], ["O", 0.8889, 0.3801, 0.772], ["Zr", 0.3604, 0.4816, 0.7494], ["O", 0.8494, 0.9783, 0.7767], ["O", 0.7904, 0.3872, 0.9088], ["O", 0.3408, 0.6431, 0.8256], ["O", 0.6617, 0.0227, 0.9141], ["Zr", 0.5001, 0.3643, 0.7002], ["Zr", 0.7959, 0.5532, 0.7586], ["O", 0.1309, 0.799, 0.9633], ["Be", 0.7301, 0.4723, 0.8888], ["O", 0.5907, 0.2114, 0.8109], ["Zr", 0.8154, 0.1463, 0.7573], ["O", 0.6545, 0.3431, 0.9638], ["O", 0.3585, 0.6448, 0.6674], ["Be", 0.5232, 0.3206, 0.8937], ["O", 0.4433, 0.4736, 0.8438], ["Be", 0.512, 0.7089, 0.6904], ["O", 0.0337, 0.3712, 0.9137], ["O", 0.6767, 0.849, 0.9617], ["O", 0.8109, 0.9939, 0.7215], ["Be", 0.9832, 0.6426, 0.9509], ["O", 0.4942, 0.0034, 0.6654], ["O", 0.6024, 0.4687, 0.9137], ["Be", 0.827, 0.908, 0.945], ["Be", 0.1736, 0.8405, 0.9285], ["Be", 0.7027, 0.9151, 0.8936], ["O", 0.0211, 0.6845, 0.9158], ["Be", 0.4746, 0.4858, 0.929], ["O", 0.4763, 0.1707, 0.905], ["Zr", 0.9093, 0.6899, 0.8232], ["O", 0.9946, 0.5044, 0.9639], ["O", 0.9884, 0.4891, 0.669], ["O", 0.6009, 0.8506, 0.8197], ["O", 0.2386, 0.5123, 0.7159], ["O", 0.0125, 0.5521, 0.8327], ["Be", 0.8501, 0.4975, 0.6815], ["O", 0.8859, 0.3128, 0.8604], ["Zr", 0.6593, 0.1972, 0.9303], ["Zr", 0.0806, 0.1441, 0.7057], ["O", 0.8257, 0.6347, 0.9619], ["Zr", 0.9529, 0.8114, 0.8896], ["O", 0.425, 0.9582, 0.8494], ["Zr", 0.0494, 0.4786, 0.733], ["O", 0.3977, 0.0266, 0.7164], ["O", 0.0929, 0.9809, 0.723], ["O", 0.5369, 0.7632, 0.894], ["Zr", 0.4712, 0.8409, 0.931], ["O", 0.3512, 0.6901, 0.9624], ["O", 0.0146, 0.689, 0.7841], ["O", 0.2182, 0.633, 0.8833], ["O", 0.323, 0.8799, 0.9129], ["O", 0.8401, 0.2147, 0.9617], ["O", 0.3398, 0.4627, 0.913], ["O", 0.7307, 0.1961, 0.7221], ["O", 0.1683, 0.3798, 0.8594], ["Zr", 0.3098, 0.0037, 0.8755], ["O", 0.2816, 0.1523, 0.9601], ["Zr", 0.03, 0.787, 0.7056], ["O", 0.3494, 0.3512, 0.7892], ["Be", 0.6668, 0.4913, 0.9497], ["O", 0.1934, 0.8707, 0.6692], ["O", 0.1065, 0.8514, 0.8551], ["Zr", 0.8215, 0.3367, 0.8188], ["O", 0.1391, 0.3485, 0.9622], ["O", 0.6841, 0.3694, 0.6698], ["O", 0.0111, 0.0152, 0.6678], ["O", 0.8341, 0.1549, 0.6661], ["O", 0.832, 0.7278, 0.7304], ["Be", 0.9946, 0.3601, 0.9498], ["Zr", 0.3666, 0.5844, 0.8725], ["O", 0.1131, 0.1856, 0.9126], ["Zr", 0.5312, 0.3628, 0.8233], ["O", 0.5201, 0.5875, 0.7171], ["Be", 0.2576, 0.4928, 0.6821], ["O", 0.8563, 0.6001, 0.8705], ["O", 0.3325, 0.8617, 0.7875], ["O", 0.5892, 0.9884, 0.7637], ["O", 0.7954, 0.0233, 0.8667], ["O", 0.7474, 0.483, 0.8088], ["O", 0.8968, 0.5349, 0.7183], ["O", 0.493, 0.4806, 0.6655], ["O", 0.5256, 0.5073, 0.9627], ["Be", 0.1801, 0.3489, 0.9258], ["O", 0.6028, 0.4147, 0.7424], ["Zr", 0.1842, 0.6591, 0.8025], ["Zr", 0.7098, 0.8023, 0.7498], ["O", 0.8491, 0.8148, 0.8472], ["O", 0.1382, 0.96, 0.913], ["O", 0.8741, 0.6622, 0.6688]]}, "structure_after_r2scan": {"lattice_angstrom": [[9.228, 5.328, 0.0], [-9.228, 5.328, 0.0], [0.0, 0.0, 43.502]], "sites_fractional": [["Si", 0.0018, 0.4956, 0.6307], ["Si", 0.1742, 0.839, 0.6308], ["Si", 0.002, 0.0003, 0.6306], ["Si", 0.1695, 0.3321, 0.6285], ["Si", 0.3396, 0.6646, 0.6298], ["Si", 0.3365, 0.168, 0.6285], ["Si", 0.5029, 0.4941, 0.6317], ["Si", 0.6648, 0.834, 0.632], ["Si", 0.5021, 0.0033, 0.627], ["Si", 0.673, 0.3365, 0.6306], ["Si", 0.8429, 0.6662, 0.6316], ["Si", 0.8367, 0.1647, 0.6284], ["C", 0.1706, 0.667, 0.6177], ["C", 0.3351, 0.0015, 0.614], ["C", 0.1686, 0.1659, 0.6153], ["C", 0.3381, 0.4983, 0.6153], ["C", 0.5011, 0.8336, 0.6153], ["C", 0.5048, 0.3323, 0.6154], ["C", 0.6707, 0.6666, 0.6189], ["C", 0.8338, 0.996, 0.6158], ["C", 0.6715, 0.1697, 0.615], ["C", 0.8377, 0.5002, 0.6154], ["C", 0.0045, 0.8344, 0.6166], ["C", 0.0033, 0.3323, 0.615], ["Si", 0.1671, 0.6668, 0.5729], ["Si", 0.333, 0.0, 0.5714], ["Si", 0.1667, 0.1663, 0.572], ["Si", 0.3345, 0.4996, 0.5721], ["Si", 0.5, 0.833, 0.572], ["Si", 0.5011, 0.3333, 0.5721], ["Si", 0.6675, 0.6667, 0.5735], ["Si", 0.833, 0.9984, 0.5724], ["Si", 0.6676, 0.168, 0.5718], ["Si", 0.8338, 0.4998, 0.5723], ["Si", 0.0005, 0.8333, 0.5727], ["Si", 0.0004, 0.3333, 0.5719], ["C", 0.1667, 0.5, 0.5577], ["C", 0.3333, 0.8333, 0.5577], ["C", 0.1667, 1.0, 0.5577], ["C", 0.3333, 0.3333, 0.5577], ["C", 0.5, 0.6667, 0.5577], ["C", 0.5, 0.1667, 0.5577], ["C", 0.6667, 0.5, 0.5577], ["C", 0.8333, 0.8333, 0.5577], ["C", 0.6667, 1.0, 0.5577], ["C", 0.8333, 0.3333, 0.5577], ["C", 0.0, 0.6667, 0.5577], ["C", 0.0, 0.1667, 0.5577], ["Si", 0.1667, 0.5, 0.5142], ["Si", 0.3333, 0.8333, 0.5142], ["Si", 0.1667, 1.0, 0.5142], ["Si", 0.3333, 0.3333, 0.5142], ["Si", 0.5, 0.6667, 0.5142], ["Si", 0.5, 0.1667, 0.5142], ["Si", 0.6667, 0.5, 0.5142], ["Si", 0.8333, 0.8333, 0.5142], ["Si", 0.6667, 1.0, 0.5142], ["Si", 0.8333, 0.3333, 0.5142], ["Si", 0.0, 0.6667, 0.5142], ["Si", 0.0, 0.1667, 0.5142], ["C", 0.1667, 0.6667, 0.4997], ["C", 0.3333, 0.0, 0.4997], ["C", 0.1667, 0.1667, 0.4997], ["C", 0.3333, 0.5, 0.4997], ["C", 0.5, 0.8333, 0.4997], ["C", 0.5, 0.3333, 0.4997], ["C", 0.6667, 0.6667, 0.4997], ["C", 0.8333, 0.0, 0.4997], ["C", 0.6667, 0.1667, 0.4997], ["C", 0.8333, 0.5, 0.4997], ["C", 0.0, 0.8333, 0.4997], ["C", 0.0, 0.3333, 0.4997], ["Si", 0.1667, 0.6667, 0.4563], ["Si", 0.3333, 0.0, 0.4563], ["Si", 0.1667, 0.1667, 0.4563], ["Si", 0.3333, 0.5, 0.4563], ["Si", 0.5, 0.8333, 0.4563], ["Si", 0.5, 0.3333, 0.4563], ["Si", 0.6667, 0.6667, 0.4563], ["Si", 0.8333, 0.0, 0.4563], ["Si", 0.6667, 0.1667, 0.4563], ["Si", 0.8333, 0.5, 0.4563], ["Si", 0.0, 0.8333, 0.4563], ["Si", 0.0, 0.3333, 0.4563], ["C", 1.0, 0.5, 0.442], ["C", 0.1667, 0.8333, 0.442], ["C", 0.0, 0.0, 0.442], ["C", 0.1667, 0.3333, 0.442], ["C", 0.3333, 0.6667, 0.442], ["C", 0.3333, 0.1667, 0.442], ["C", 0.5, 0.5, 0.442], ["C", 0.6667, 0.8333, 0.442], ["C", 0.5, 1.0, 0.442], ["C", 0.6667, 0.3333, 0.442], ["C", 0.8333, 0.6667, 0.442], ["C", 0.8333, 0.1667, 0.442], ["Si", 1.0, 0.5, 0.3984], ["Si", 0.1667, 0.8333, 0.3984], ["Si", 0.0, 0.0, 0.3984], ["Si", 0.1667, 0.3333, 0.3984], ["Si", 0.3333, 0.6667, 0.3984], ["Si", 0.3333, 0.1667, 0.3984], ["Si", 0.5, 0.5, 0.3984], ["Si", 0.6667, 0.8333, 0.3984], ["Si", 0.5, 1.0, 0.3984], ["Si", 0.6667, 0.3333, 0.3984], ["Si", 0.8333, 0.6667, 0.3984], ["Si", 0.8333, 0.1667, 0.3984], ["C", 0.1667, 0.6667, 0.3839], ["C", 0.3333, 0.0, 0.3839], ["C", 0.1667, 0.1667, 0.3839], ["C", 0.3333, 0.5, 0.3839], ["C", 0.5, 0.8333, 0.3839], ["C", 0.5, 0.3333, 0.3839], ["C", 0.6667, 0.6667, 0.3839], ["C", 0.8333, 0.0, 0.3839], ["C", 0.6667, 0.1667, 0.3839], ["C", 0.8333, 0.5, 0.3839], ["C", 0.0, 0.8333, 0.3839], ["C", 0.0, 0.3333, 0.3839], ["H", 0.1667, 0.6667, 0.3593], ["H", 0.3333, 0.0, 0.3593], ["H", 0.1667, 0.1667, 0.3593], ["H", 0.3333, 0.5, 0.3593], ["H", 0.5, 0.8333, 0.3593], ["H", 0.5, 0.3333, 0.3593], ["H", 0.6667, 0.6667, 0.3593], ["H", 0.8333, 0.0, 0.3593], ["H", 0.6667, 0.1667, 0.3593], ["H", 0.8333, 0.5, 0.3593], ["H", 0.0, 0.8333, 0.3593], ["H", 0.0, 0.3333, 0.3593], ["Si", 0.9975, 0.4995, 0.0019], ["Si", 0.1608, 0.8286, 0.0003], ["Si", 0.9947, 0.9998, 0.9995], ["Si", 0.1613, 0.3345, 0.9993], ["Si", 0.3331, 0.669, 0.9998], ["Si", 0.3192, 0.1622, 0.9968], ["Si", 0.4991, 0.5001, 0.0004], ["Si", 0.6652, 0.8359, 0.9997], ["Si", 0.4983, 0.0021, 0.0001], ["Si", 0.6607, 0.3325, 0.0016], ["Si", 0.8299, 0.6624, 0.0004], ["Si", 0.8315, 0.1737, 0.9993], ["C", 0.1656, 0.6659, 0.015], ["C", 0.3285, 0.9992, 0.0127], ["C", 0.1599, 0.167, 0.0139], ["C", 0.3316, 0.5001, 0.0132], ["C", 0.4991, 0.8353, 0.0144], ["C", 0.4915, 0.3293, 0.0138], ["C", 0.6657, 0.6681, 0.0141], ["C", 0.8306, 0.0038, 0.0136], ["C", 0.6638, 0.1676, 0.0146], ["C", 0.8299, 0.4983, 0.0156], ["C", 0.9956, 0.8325, 0.014], ["C", 0.9978, 0.3343, 0.0152], ["Si", 0.1669, 0.6665, 0.0581], ["Si", 0.3323, 1.0, 0.057], ["Si", 0.1655, 0.1668, 0.0573], ["Si", 0.3329, 0.4997, 0.0574], ["Si", 0.5, 0.8337, 0.0577], ["Si", 0.4974, 0.3317, 0.0575], ["Si", 0.6669, 0.6671, 0.0577], ["Si", 0.8331, 0.0012, 0.0574], ["Si", 0.6664, 0.1667, 0.058], ["Si", 0.8328, 0.4997, 0.0584], ["Si", 0.999, 0.8331, 0.0577], ["Si", 0.9995, 0.333, 0.0582], ["C", 0.1667, 0.5, 0.0722], ["C", 0.3333, 0.8333, 0.0722], ["C", 0.1667, 1.0, 0.0722], ["C", 0.3333, 0.3333, 0.0722], ["C", 0.5, 0.6667, 0.0722], ["C", 0.5, 0.1667, 0.0722], ["C", 0.6667, 0.5, 0.0722], ["C", 0.8333, 0.8333, 0.0722], ["C", 0.6667, 1.0, 0.0722], ["C", 0.8333, 0.3333, 0.0722], ["C", 0.0, 0.6667, 0.0722], ["C", 0.0, 0.1667, 0.0722], ["Si", 0.1667, 0.5, 0.1158], ["Si", 0.3333, 0.8333, 0.1158], ["Si", 0.1667, 1.0, 0.1158], ["Si", 0.3333, 0.3333, 0.1158], ["Si", 0.5, 0.6667, 0.1158], ["Si", 0.5, 0.1667, 0.1158], ["Si", 0.6667, 0.5, 0.1158], ["Si", 0.8333, 0.8333, 0.1158], ["Si", 0.6667, 1.0, 0.1158], ["Si", 0.8333, 0.3333, 0.1158], ["Si", 0.0, 0.6667, 0.1158], ["Si", 0.0, 0.1667, 0.1158], ["C", 0.1667, 0.6667, 0.1303], ["C", 0.3333, 0.0, 0.1303], ["C", 0.1667, 0.1667, 0.1303], ["C", 0.3333, 0.5, 0.1303], ["C", 0.5, 0.8333, 0.1303], ["C", 0.5, 0.3333, 0.1303], ["C", 0.6667, 0.6667, 0.1303], ["C", 0.8333, 0.0, 0.1303], ["C", 0.6667, 0.1667, 0.1303], ["C", 0.8333, 0.5, 0.1303], ["C", 0.0, 0.8333, 0.1303], ["C", 0.0, 0.3333, 0.1303], ["Si", 0.1667, 0.6667, 0.1736], ["Si", 0.3333, 0.0, 0.1736], ["Si", 0.1667, 0.1667, 0.1736], ["Si", 0.3333, 0.5, 0.1736], ["Si", 0.5, 0.8333, 0.1736], ["Si", 0.5, 0.3333, 0.1736], ["Si", 0.6667, 0.6667, 0.1736], ["Si", 0.8333, 0.0, 0.1736], ["Si", 0.6667, 0.1667, 0.1736], ["Si", 0.8333, 0.5, 0.1736], ["Si", 0.0, 0.8333, 0.1736], ["Si", 0.0, 0.3333, 0.1736], ["C", 1.0, 0.5, 0.188], ["C", 0.1667, 0.8333, 0.188], ["C", 0.0, 0.0, 0.188], ["C", 0.1667, 0.3333, 0.188], ["C", 0.3333, 0.6667, 0.188], ["C", 0.3333, 0.1667, 0.188], ["C", 0.5, 0.5, 0.188], ["C", 0.6667, 0.8333, 0.188], ["C", 0.5, 1.0, 0.188], ["C", 0.6667, 0.3333, 0.188], ["C", 0.8333, 0.6667, 0.188], ["C", 0.8333, 0.1667, 0.188], ["Si", 1.0, 0.5, 0.2315], ["Si", 0.1667, 0.8333, 0.2315], ["Si", 0.0, 0.0, 0.2315], ["Si", 0.1667, 0.3333, 0.2315], ["Si", 0.3333, 0.6667, 0.2315], ["Si", 0.3333, 0.1667, 0.2315], ["Si", 0.5, 0.5, 0.2315], ["Si", 0.6667, 0.8333, 0.2315], ["Si", 0.5, 1.0, 0.2315], ["Si", 0.6667, 0.3333, 0.2315], ["Si", 0.8333, 0.6667, 0.2315], ["Si", 0.8333, 0.1667, 0.2315], ["C", 0.1667, 0.6667, 0.246], ["C", 0.3333, 0.0, 0.246], ["C", 0.1667, 0.1667, 0.246], ["C", 0.3333, 0.5, 0.246], ["C", 0.5, 0.8333, 0.246], ["C", 0.5, 0.3333, 0.246], ["C", 0.6667, 0.6667, 0.246], ["C", 0.8333, 0.0, 0.246], ["C", 0.6667, 0.1667, 0.246], ["C", 0.8333, 0.5, 0.246], ["C", 0.0, 0.8333, 0.246], ["C", 0.0, 0.3333, 0.246], ["H", 0.1667, 0.6667, 0.2706], ["H", 0.3333, 0.0, 0.2706], ["H", 0.1667, 0.1667, 0.2706], ["H", 0.3333, 0.5, 0.2706], ["H", 0.5, 0.8333, 0.2706], ["H", 0.5, 0.3333, 0.2706], ["H", 0.6667, 0.6667, 0.2706], ["H", 0.8333, 0.0, 0.2706], ["H", 0.6667, 0.1667, 0.2706], ["H", 0.8333, 0.5, 0.2706], ["H", 0.0, 0.8333, 0.2706], ["H", 0.0, 0.3333, 0.2706], ["Be", 0.3584, 0.027, 0.6788], ["Zr", 0.2169, 0.268, 0.8242], ["Zr", 0.5214, 0.9807, 0.8113], ["O", 0.4666, 0.8514, 0.7111], ["Be", 0.1399, 0.0769, 0.9381], ["O", 0.176, 0.4942, 0.7695], ["Zr", 0.3745, 0.9185, 0.7395], ["Zr", 0.9903, 0.1941, 0.8791], ["Be", 0.4804, 0.6548, 0.8134], ["O", 0.7727, 0.6913, 0.7881], ["O", 0.981, 0.99, 0.9613], ["O", 0.0194, 0.1132, 0.8323], ["O", 0.174, 0.3372, 0.6667], ["O", 0.3211, 0.3085, 0.7201], ["O", 0.7649, 0.1128, 0.8093], ["O", 0.3325, 0.1926, 0.8439], ["Zr", 0.6685, 0.0436, 0.6943], ["O", 0.8217, 0.8702, 0.9111], ["O", 0.1708, 0.7697, 0.7285], ["O", 0.5148, 0.0129, 0.9623], ["O", 0.6012, 0.3731, 0.8643], ["O", 0.6382, 0.8414, 0.6693], ["O", 0.3409, 0.1623, 0.6668], ["O", 0.4998, 0.6451, 0.7773], ["Zr", 0.8054, 0.938, 0.8246], ["O", 0.0136, 0.2173, 0.7345], ["Zr", 0.0057, 0.5097, 0.884], ["O", 0.8871, 0.3546, 0.7736], ["Zr", 0.3571, 0.4862, 0.7486], ["O", 0.8347, 0.9562, 0.7777], ["O", 0.787, 0.3759, 0.9068], ["O", 0.3232, 0.626, 0.8264], ["O", 0.6602, 0.0177, 0.9139], ["Zr", 0.5051, 0.3273, 0.7001], ["Zr", 0.8075, 0.5497, 0.7583], ["O", 0.1303, 0.7937, 0.9635], ["Be", 0.7272, 0.4661, 0.8882], ["O", 0.5856, 0.2028, 0.8146], ["Zr", 0.7988, 0.1151, 0.76], ["O", 0.6567, 0.3406, 0.9636], ["O", 0.3519, 0.6436, 0.6675], ["Be", 0.5191, 0.3204, 0.8948], ["O", 0.4863, 0.5287, 0.8366], ["Be", 0.4929, 0.734, 0.6921], ["O", 0.0323, 0.3609, 0.9132], ["O", 0.6752, 0.8456, 0.9618], ["O", 0.7415, 0.9547, 0.726], ["Be", 0.9841, 0.6375, 0.9511], ["O", 0.4964, 0.0211, 0.6643], ["O", 0.6078, 0.4687, 0.9148], ["Be", 0.8262, 0.9031, 0.9456], ["Be", 0.1723, 0.8334, 0.9288], ["Be", 0.7026, 0.9091, 0.8946], ["O", 0.0217, 0.6766, 0.9158], ["Be", 0.4781, 0.484, 0.9295], ["O", 0.4748, 0.1696, 0.9054], ["Zr", 0.9104, 0.6783, 0.8236], ["O", 0.9945, 0.499, 0.9636], ["O", 0.9875, 0.4808, 0.6681], ["O", 0.5865, 0.8307, 0.8211], ["O", 0.2121, 0.4917, 0.7148], ["O", 0.0159, 0.5477, 0.8326], ["Be", 0.8568, 0.4965, 0.6814], ["O", 0.8967, 0.3062, 0.8594], ["Zr", 0.6591, 0.1923, 0.9304], ["Zr", 0.1177, 0.16, 0.7029], ["O", 0.8272, 0.6324, 0.962], ["Zr", 0.9509, 0.803, 0.8903], ["O", 0.4176, 0.9532, 0.8506], ["Zr", 0.0085, 0.4108, 0.7306], ["O", 0.4287, 0.0961, 0.7131], ["O", 0.1101, 0.9937, 0.7226], ["O", 0.5359, 0.7564, 0.8948], ["Zr", 0.4697, 0.8349, 0.9315], ["O", 0.349, 0.6853, 0.9625], ["O", 0.011, 0.6739, 0.7837], ["O", 0.2176, 0.6185, 0.8842], ["O", 0.3213, 0.8741, 0.9128], ["O", 0.8399, 0.2103, 0.9616], ["O", 0.3423, 0.4516, 0.9125], ["O", 0.7833, 0.2243, 0.7211], ["O", 0.1852, 0.3632, 0.8595], ["Zr", 0.3073, 0.003, 0.8773], ["O", 0.2813, 0.1482, 0.9605], ["Zr", 0.0309, 0.7973, 0.7047], ["O", 0.3552, 0.3445, 0.7882], ["Be", 0.6693, 0.4896, 0.9504], ["O", 0.1983, 0.8735, 0.6686], ["O", 0.1063, 0.853, 0.8566], ["Zr", 0.8127, 0.319, 0.819], ["O", 0.139, 0.3434, 0.962], ["O", 0.6869, 0.3581, 0.6694], ["O", 0.0097, 0.0081, 0.6682], ["O", 0.8296, 0.1529, 0.6655], ["O", 0.8383, 0.7238, 0.731], ["Be", 0.9954, 0.3541, 0.9497], ["Zr", 0.3682, 0.5771, 0.8722], ["O", 0.1133, 0.1767, 0.9129], ["Zr", 0.5296, 0.3659, 0.822], ["O", 0.5151, 0.6399, 0.7198], ["Be", 0.2471, 0.4921, 0.6813], ["O", 0.8572, 0.5913, 0.8704], ["O", 0.3291, 0.8486, 0.787], ["O", 0.5777, 0.0239, 0.7636], ["O", 0.7979, 0.014, 0.8677], ["O", 0.7479, 0.4702, 0.8082], ["O", 0.9044, 0.5259, 0.7185], ["O", 0.4979, 0.467, 0.6688], ["O", 0.5272, 0.5055, 0.963], ["Be", 0.1817, 0.3404, 0.9261], ["O", 0.6103, 0.4256, 0.7397], ["Zr", 0.1808, 0.6393, 0.7991], ["Zr", 0.6939, 0.7699, 0.751], ["O", 0.8497, 0.8036, 0.8477], ["O", 0.1353, 0.9519, 0.9142], ["O", 0.8746, 0.6557, 0.6689]]}, "definitions": "The barrier for holes is the channel's valence edge less the insulator's, and that for electrons is the insulator's conduction edge less the channel's. By our own rule, the glass's valence edge passes over one filled level for every 20 anions, which in oxides usually puts it 0.2 to 0.7 eV under the highest, and with nitrogen can put it further. Its conduction edge passes over up to as many empty levels that are spread over fewer than ten atoms.", "run_times": ["r²SCAN and HSE06 on the channel's crystal (8 atoms): 8 s on 16 vCPUs (Intel Xeon).", "melt, quench and vibrations of the glass with PET-MAD, 6 runs (112 atoms): 928 to 2,908 s each on 4 vCPUs (AMD EPYC, Intel Xeon).", "r²SCAN relaxation of the glass in the DFT code, 6 runs (112 atoms): 123 to 518 s each on 16 vCPUs (AMD EPYC, Intel Xeon).", "levels of the glass in the DFT code, once with HSE06 and twice with dielectric-dependent PBE0, 6 runs (112 atoms): 286 to 449 s each on 16 vCPUs (AMD EPYC, Intel Xeon).", "melt and quench of the insulator on the channel with PET-MAD, 10 runs (284 atoms): 678 to 1,928 s each on 16 vCPUs (Intel Xeon).", "r²SCAN relaxation of the stack in the DFT code, 10 runs (380 atoms): 166 to 550 s each on 16 vCPUs (AMD EPYC, Intel Xeon)."]}